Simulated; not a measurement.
{"formula": "Rb3Pb2Br3Cl4", "space_group": "Imm2", "property": "spin–orbit splittings at the band edges", "method": {"name": "r²SCAN with spin–orbit coupling", "program": "dft", "known_error": "In our tests on 11 semiconductors with no atom heavier than tellurium, r²SCAN's split-off energies were typically 5% under the measured ones (in Carrier and Wei, arXiv:cond-mat/0403409), while its gaps are usually too narrow, and its spin splittings have had only one test against measurement (Sakano et al., arXiv:1205.3005)."}, "notes": ["The bands, and so the gap, were made self-consistent with spin–orbit coupling, with no atom moved.", "Coordinates of k are in the reciprocal axes of the conventional cell.", "The remaining notes are on the crystal's structure and ground state.", "Without spin–orbit coupling, the gap in r²SCAN+rVV10 of a halide of Tl or Pb is typically about 10% too narrow.", "With spin–orbit coupling a gap in r²SCAN+rVV10 is usually too narrow, so it needn't be nearer the real one than the gap without."], "caution": "The crystal's structure or ground state is in some doubt; see the notes after the results.", "values": {"r²SCAN_gap_without_the_coupling_eV": 2.77, "r²SCAN_gap_with_the_coupling_eV": 1.85, "valence_top_at": "near k = (0.5, 0.33, 0.5)", "conduction_bottom_at": "near k = (0.47, 0.37, 0.5)", "valence_spin_splitting_meV": 3, "valence_spin_splitting_coefficient_α_eV_Å": 0.06, "conduction_spin_splitting_meV": 72, "conduction_spin_splitting_coefficient_α_eV_Å": 1.3}, "structure": {"cell": {"a": 5.846, "b": 26.974, "c": 5.644}, "sites": [["Rb", "2a", 0, 0, 0], ["Rb", "4d", 0, 0.1825, 0.0728], ["Pb", "4d", 0, 0.3898, 0.007], ["Br", "2b", 0, 0.5, 0.0164], ["Br", "4d", 0, 0.1028, 0.5594], ["Cl", "4d", 0, 0.2898, -0.15], ["Cl", "4d", 0, 0.4057, 0.5236]], "relaxed_in": "r²SCAN+rVV10", "starting_structure": "a calculated one from the Alexandria database"}, "ground_state": {"method": "r²SCAN+rVV10", "program": "dft", "energy_above_hull_meV_per_atom": 77, "magnetic_order": "none"}, "notes_on_the_results": {"notes": ["Without the coupling, neither edge is a threefold level that lies clear of the other bands, so no split-off energy is given.", "Spins at the valence edge: the band's two branches lie 2.8 meV apart. The edge lies 0.078 Å⁻¹ from the zone-boundary point k = (0.5, 0, 0.5), where time reversal makes them meet, and 1.4 meV higher than the band there. Near that point they part by 2αk, with a linear coefficient α of 0.06 eV Å roughly along [1 0 0], under 0.05 along [0 1 0], and next to nothing at right angles to both. The spins mix Rashba's pattern with Dresselhaus's. Their component along any one axis makes up at most 88% of their squared length, with each direction of k weighted by its splitting squared. Rashba's pattern makes up 53% of the spins' squared length, with the same weights.", "Spins at the conduction edge: the band's two branches lie 72 meV apart. The edge lies 0.091 Å⁻¹ from the zone-boundary point k = (0.5, 0, 0.5), where time reversal makes them meet, and 18 meV lower than the band there. Near that point they part by 2αk, with a linear coefficient α of 1.31 eV Å along [1 0 0] and next to nothing across it. The edge's offset is partly in a direction with less splitting, and parts the levels only as 0.028 Å⁻¹ would at the largest α. The spins keep mostly to one axis, along [0 1 0]. Their component along it makes up 100% of their squared length, with each direction of k weighted by its splitting squared. Rashba's pattern makes up 50% of the spins' squared length, with the same weights.", "The remaining notes are on the crystal's structure and ground state.", "The crystal's relaxation moved far from the starting structure."]}, "run_times": {"this_property": ["r²SCAN single point, 2 runs (12 atoms): 15 s (25 k-points) and 28 s (100 k-points) on 4 vCPUs (Intel Xeon).", "r²SCAN single point with band energies (12 atoms, 25 k-points, bands at 47 k-points): 6 s on 16 vCPUs (AMD EPYC).", "r²SCAN single point with band energies (12 atoms, 25 k-points, bands at 9 k-points): 14 s on 4 vCPUs (Intel Xeon).", "r²SCAN+SOC single point with band energies (12 atoms, 25 k-points, with a search for the band edges over many further k-points): 72 s on 16 vCPUs (Intel Xeon).", "Together these used 25 vCPU-minutes."]}}